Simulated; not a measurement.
{"formula": "K2Zn2MnTe4", "space_group": "C2/m", "property": "refractive index and optical absorption", "method": {"name": "r²SCAN+rVV10 by independent particles, moved to HSE06's gap, without excitons, local fields, phonons or spin–orbit coupling", "program": "dft", "known_error": "We have no test on magnets, and in our tests on 54 other crystals with direct gaps over 1.2 eV, it missed the refractive index measured below the gap by 3% on average."}, "notes": ["In a magnet one shift for all transitions is crude, and those within an ion's own shell, which colour many such crystals, are missing. If p, d or f levels of Te form a band edge, spin–orbit coupling mixes them, which can brighten a weak or forbidden transition, though not one that parity forbids, and can shrink the spread between polarisations.", "The onsets share the error of HSE06's gap. In our tests on eight chalcogenides of divalent manganese, HSE06 missed the measured gap by 0.3 eV on average, and was about 1 eV too narrow in the one oxide.", "The remaining notes are on the crystal's structure and ground state.", "Without a U, the gap in r²SCAN+rVV10 of a compound with moments on an open d shell can be several times too narrow.", "r²SCAN+rVV10 can choose the wrong magnetic order, or give one to a crystal that really has none."], "caution": "Some of these results are doubtful; see the notes after them.", "values": {"refractive_index_at_long_wavelengths": 2.52, "electronic_permittivity": 6.37, "refractive_index_at_589_nm": 2.75, "refractive_index_at_589_nm_by_polarisation": {"perpendicular to the ab plane": 2.63, "along b": 2.77, "along a": 2.83}, "birefringence_at_long_wavelengths": 0.132, "birefringence_at_589_nm": 0.196, "abbe_number": null, "onset_of_direct_absorption_at_1_per_μm_eV": 2.68, "onset_above_band_gap_eV": 1.07, "onset_of_direct_absorption_at_10_per_μm_eV": 3.3, "direct_absorption_at_589_nm_per_μm": 0.052, "efficiency_of_an_ideal_solar_cell_0.5_μm_thick_by_direct_absorption_percent": 6.9}, "structure": {"cell": {"a": 16.389, "b": 4.236, "c": 8.183, "beta": 108.98}, "sites": [["K", "4i", 0.1242, 0, 0.5513], ["Zn", "4i", 0.3276, 0, 0.0214], ["Mn", "2a", 0, 0, 0], ["Te", "4i", 0.2066, 0, 0.1898], ["Te", "4i", 0.4851, 0, 0.2292]], "relaxed_in": "r²SCAN+rVV10", "starting_structure": "a calculated one from the Alexandria database"}, "ground_state": {"method": "r²SCAN+rVV10", "program": "dft", "energy_above_hull_meV_per_atom": 41, "magnetic_order": "antiferromagnetic"}, "notes_on_the_results": {"notes": ["Every transition is moved up by 0.61 eV, which makes the least direct gap 1.62 eV, as in HSE06. That is also its band gap.", "The transition across r²SCAN+rVV10's least direct gap is forbidden or nearly so: its Kane energy 2|p|²/m is under 0.01 eV. The first transition at that point whose mean Kane energy is 1 eV or more lies 1.31 eV higher.", "Direct absorption that is under 1 per μm, but can still matter in a thick piece, begins at the least direct gap of 1.62 eV.", "Some polarisation reaches 1 per μm at 2.58 eV, and at 2.88 eV all of them do, a spread of 0.29 eV. The first polarisation lies along b and the last along b, 0° apart.", "Up to 9 eV, the mean ε₂, smoothed by 0.1 eV, has a peak of 11 at 5.5 eV.", "Light of 589 nm lies above the direct gap, so the index there is the real part of a complex one, which we haven't tested and which can change fast with the wavelength. The mean index rises by 0.2214 from 656 to 486 nm, for an Abbe number of 7.9, which doesn't count, since the crystal absorbs at or near those wavelengths.", "Sunlight (AM1.5G) offers 24.9 mA/cm² above the band gap of 1.62 eV, of which a film 500 nm thick on a mirror, with no reflection at its front, absorbs 5.8. With only the radiative loss of a perfect absorber with that gap, a film's efficiency would be 6.9%."]}, "run_times": {"this_property": ["HSE06 single point with band energies (18 atoms, 24 k-points, bands at 7 k-points, spin-polarised): 37 s on 32 vCPUs (AMD EPYC).", "r²SCAN+rVV10 single point with independent-particle optics (18 atoms, 80 k-points, 20-point k-mesh for the optics, 226 bands, k·p interpolation between the k-points, spin-polarised): 2.8 min on 16 vCPUs (Intel Xeon).", "r²SCAN+rVV10 single point with independent-particle optics (18 atoms, 80 k-points, 1 k-point for the optics, 39 empty bands, spin-polarised): 1.8 min on 16 vCPUs (Intel Xeon).", "Together these used 93 vCPU-minutes."]}}